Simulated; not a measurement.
{"step": "Al(Me-amd)(CH3)* → Al(Me-amd)* + CH3*", "abbreviations": {"Me-amd": "N,N'-dimethylacetamidinate, C4H9N2"}, "face": "θ-CuAl₂(101)", "about": "Part of a network of reactions for the thermal atomic layer deposition of CuAl2 on itself. The slab was cut from the crystal at rev-vdW-DF2's lattice (a = 6.044, c = 4.870 Å), and is 6.3 Å thick, with its lowest 42% of atoms held and Al and Cu outermost. In rev-vdW-DF2 its surface energy is 20% above that of the lowest face that was tried, (001), at chemical potentials midway between those of the film's equilibria with its two neighbouring solids. In rev-vdW-DF2's tests of this slab with Cl, CO and an adatom, a finer k-mesh than the energies' moved an energy of adsorption by up to 0.03 eV (2.5%), a wider cell (where the site was the same) by 0.01 eV (1.1%), and more held layers by 0.11 eV (10.4%), where the percentages are of those energies' mean size. By rev-vdW-DF2's static energies this ending would take up more Al even at the film's Al-poor limit, so a lone fragment here binds to a face that would probably be partly covered. The film is taken to be this form of the crystal, though it may grow in another, or be amorphous.", "method": "Plane-wave PAW DFT in our DFT code. rev-vdW-DF2 made the structures and vibrations, from starts that learned potentials proposed, and r²SCAN+rVV10, optB88-vdW and RPBE are single points on those structures. optB88-vdW is close kin to rev-vdW-DF2, so their agreement shows little, and RPBE has no dispersion, so it binds large fragments too weakly. A star marks what is adsorbed. Each fragment is alone in its cell on a clean face, where a film that grows is crowded and rough. Energies are electronic, with no zero-point energy unless they say so. The slab is Al48Cu24, with its lowest 30 atoms held, in a cell of 1.41 nm² by 25 Å, with a dipole correction. Its k-mesh is 2×2 shifted for structures and 3×3 shifted for energies, which are extrapolated from a Gaussian smearing of 0.2 eV. Each energy had a search for lower electronic states. rev-vdW-DF2's also tested for a magnet, and the other methods have spin only where it found one. Wavenumbers are with the slab held still, so by the reduced mass the stretch of a bond to one of its atoms is too low, by up to about half where that atom is much the lighter. Reactants and products are each at their lowest found, and apart, from runs that aren't among those timed here. Atoms count as bonded within 1.22 times the sum of their covalent radii plus 0.1 Å, and hollows of different stacking aren't told apart.", "search": "The learned potential PET-MAD began 18 scans and 40 guesses with the bonds half made, and refined the lowest, which it also tried at 24 other places. Another learned potential climbed from 32 copies of the lowest tops. DFT tried 4 of the lowest paths, and a lower one may exist. Moves between sites and conformers are taken to be faster than the step. One calculator jumped between all these structures, which is the likely cause of any warning on its trajectory's energy.", "known_errors": ["Against 15 barriers of small molecules on Ru, Rh, Ir and NiAl, derived from measurements (three are those of functionals that match molecular beams, one of them RPBE), the mean absolute error was 0.41 eV (46% of the mean size) in rev-vdW-DF2, 0.50 (55%) in r²SCAN+rVV10, 0.35 (39%) in optB88-vdW and 0.16 (18%) in RPBE. On average rev-vdW-DF2 put the 7 from the gas 0.56 eV (77%) too low, the 5 splittings on the surface 0.29 eV (31%) too low and the 3 recombinations 0.28 eV (22%) too high. In rev-vdW-DF2, 29 differences between them of over 0.2 eV (0.87 on average) were 58% off, and 86% had the right sign. So rev-vdW-DF2 missed our pass mark (0.2 eV and 25%, with differences under 50% off and 85% right in sign). RPBE met it. Trends between faces are barely tested. No measured case had a halogen, a precursor or a large ligand, or was on Mo or a silicide.", "In all 26 whole reactions that were checked against tabulated enthalpies (of metal halides, carbonyls and RuO₄), all four methods put the way from the gaseous precursor to the film too far uphill, by a mean 1.6 to 1.9 eV a molecule (47% to 57% of the mean size). Their spread doesn't show this error, and how it's shared among the steps is unknown.", "A random 162 steps were searched again on PET-MAD alone, about three times as hard and from another seed. In rev-vdW-DF2 its top was over 0.1 eV lower (about 14% of a typical barrier) in 24, and that much higher in 11. Only 10 of the lower ones were converged saddles that lead to the products, and those were at most 0.5 eV lower.", "As a test of the program alone, VASP made r²SCAN+rVV10 single points on the same structures for 1099 steps of smaller fragments without spin. Its barriers differed from our DFT code's by a mean 0.004 eV (0.6% of their mean size), and by at most 0.03."], "outcome": "The top is a saddle that was converged on DFT's forces, with a negative curvature along its mode. DFT relaxations from its two sides gave the structures before and after it. Those could stop at 0.05 eV/Å, so either may be a shelf and no true minimum.", "top_above_the_reactants_eV": {"rev-vdW-DF2": 0.7, "r²SCAN+rVV10": 0.65, "optB88-vdW": 0.74, "RPBE": 0.41, "range": "0.33 eV, 53% of their mean size (0.09 eV without RPBE)"}, "reaction_energy_eV": {"rev-vdW-DF2": 0.19, "r²SCAN+rVV10": 0.04, "optB88-vdW": 0.28, "RPBE": 0.14, "range": "0.24 eV, 148% of their mean size (0.24 eV without RPBE)", "signs": "agree"}, "rates": {"about": "By transition-state theory, at kT/h over the highest in free energy of the top and the two sides, with no tunnelling, diffusion or count of equivalent paths. Where two fragments meet, a constant is per site, and is to be multiplied by both coverages. The adsorbate's atoms vibrate harmonically on a rigid slab, with imaginary modes and those under 50 cm⁻¹ raised to that, which understates the entropy of what is loosely bound.", "°C": [200, 300, 400], "forward": {"rev-vdW-DF2_zero_point_change_to_the_top_eV": -0.03, "rev-vdW-DF2_prefactor_over_the_top_at_300_°C_per_s": "2.2e+13", "log10_rate_constant_per_s": {"rev-vdW-DF2": [6.1, 7.4, 8.3], "r²SCAN+rVV10": [6.7, 7.9, 8.7], "optB88-vdW": [5.7, 7.1, 8.0], "RPBE": [9.3, 10.0, 10.5], "range": [3.6, 2.9, 2.5], "range_without_RPBE": [1.0, 0.8, 0.7]}}, "backward": {"rev-vdW-DF2_zero_point_change_to_the_top_eV": -0.04, "rev-vdW-DF2_prefactor_over_the_top_at_300_°C_per_s": "7.5e+13", "log10_rate_constant_per_s": {"rev-vdW-DF2": [8.8, 9.7, 10.4], "r²SCAN+rVV10": [7.7, 8.8, 9.6], "optB88-vdW": [9.3, 10.1, 10.7], "RPBE": [11.4, 11.9, 12.2], "range": [3.7, 3.1, 2.6], "range_without_RPBE": [1.6, 1.3, 1.1]}}}, "in_rev-vdW-DF2": {"apart": {"Al(Me-amd)(CH3)*": "Al to 1 Al and 1 Cu; N to 1 Al", "Al(Me-amd)*": "Al to 5 Al and 1 Cu; N to 1 Al", "CH3*": "C to 1 Al"}, "along_the_path": {"before": {"eV_against_the_top_on_the_structures_mesh": -0.55, "parting_Al1–C2_Å": 1.96, "bonded": "Al to 1 Al and 1 Cu; N to 1 Al"}, "top": {"eV_against_the_top_on_the_structures_mesh": 0.0, "parting_Al1–C2_Å": 2.55, "bonded": "Al to 1 Al and 1 Cu; C to 1 Al"}, "after": {"eV_against_the_top_on_the_structures_mesh": -0.23, "parting_Al1–C2_Å": 3.67, "bonded": "Al to 1 Al and 1 Cu; C to 1 Al"}}, "at_the_top": {"bonds_to_the_slab_Å": {"Al1–Cu(s)": [2.26], "Al1–Al(s)": [2.82], "C2–Al(s)": [2.06]}, "own_bonds_Å": {"Al1–N10": 1.92, "C6–N10": 1.45, "Al1–C11": 2.33, "N10–C11": 1.34, "C11–C12": 1.49, "Al1–N16": 1.92, "C11–N16": 1.34, "N16–C17": 1.45}, "bader_charge_e": 0.35, "bader_charges_e": {"Al1": 1.98, "C2": -0.8, "C6": 0.36, "N10": -1.37, "C11": 0.97, "C12": 0.02, "N16": -1.37, "C17": 0.36}, "work_function_eV": {"clean": 4.6, "with_it": 3.21}, "d_band_centre_of_the_bonded_atoms_when_clean_eV": -3.3, "largest_move_of_a_slab_atom_Å": 0.15, "wavenumbers_cm-1": "96i 8 26 36 55 61 86 96 101 115 133 144 157 212 229 256 278 330 410 513 553 560 589 590 615 798 934 1009 1063 1088 1107 1126 1139 1198 1255 1348 1354 1385 1403 1407 1415 1427 1443 1444 1445 1448 1493 1507 2871 2903 2908 2926 2946 2953 2957 2983 3007 3010 3016 3056", "structure_Å": "Al1 0.00 0.00 1.74; C2 1.68 -1.92 1.94; H3 1.13 -1.55 2.83; H4 1.74 -3.00 2.12; H5 2.70 -1.50 1.99; C6 -2.31 -0.96 3.72; H7 -2.61 -1.71 2.97; H8 -2.21 -1.48 4.69; H9 -3.12 -0.22 3.80; N10 -1.06 -0.36 3.30; C11 -0.45 0.65 3.93; C12 -0.92 1.26 5.21; H13 -1.32 0.49 5.88; H14 -1.73 1.97 5.00; H15 -0.11 1.80 5.72; N16 0.59 1.09 3.20; C17 1.43 2.22 3.55; H18 2.04 2.01 4.45; H19 0.84 3.14 3.73; H20 2.11 2.43 2.71; Cu(s) -0.55 -0.09 -0.45; Al(s) 1.12 -1.87 -0.05"}}, "run_times": ["a search for a fragment's poses with the learned potential PET-MAD (92 atoms): 867 s on 16 vCPUs (Intel Xeon).", "a search for a step's saddles with the learned potential PET-MAD (92 atoms): 1,512 s on 16 vCPUs (AMD EPYC).", "rev-vdW-DF2 search for a saddle and its ends in our DFT code, with the learned potential PET-MAD choosing the steps, 2 runs (92 atoms): 618 to 1,012 s each on 16 vCPUs (AMD EPYC, Intel Xeon).", "rev-vdW-DF2 relaxation of a slab in our DFT code (72 atoms): 53 s on 16 vCPUs (Intel Xeon).", "rev-vdW-DF2 single point on a slab in our DFT code, with a search for lower electronic states, 3 runs (72 to 92 atoms): 18 to 673 s each on 16 vCPUs (AMD EPYC, Intel Xeon).", "r²SCAN+rVV10 single point on a slab in our DFT code, with a search for lower electronic states, 2 runs (72 to 92 atoms): 322 to 425 s each on 16 vCPUs (Intel Xeon).", "optB88-vdW single point on a slab in our DFT code, with a search for lower electronic states, 2 runs (72 to 92 atoms): 32 to 68 s each on 16 vCPUs (Intel Xeon).", "RPBE single point on a slab in our DFT code, with a search for lower electronic states, 2 runs (72 to 92 atoms): 27 to 70 s each on 16 vCPUs (AMD EPYC, Intel Xeon).", "searches for saddles and their ends with a learned potential, and not DFT (92 atoms): 22 s on one shared H100.", "rev-vdW-DF2 force constants of an adsorbate by finite differences in our DFT code, 4 runs (92 atoms): 444 to 1,420 s each on 16 vCPUs (AMD EPYC, Intel Xeon)."]}